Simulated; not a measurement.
{"formula": "BaCaCo2F8", "space_group": "P-1", "property": "surface energy and band edges", "of": {"face": "(1 1 0)", "termination": "2 F, with F at 0.16 Å beneath it as cut"}, "method": {"name": "r²SCAN+U (U = 2.3 eV on Co) on a slab, with HSE06 for the band edges that are marked so", "program": "dft", "known_error": "Magnets with a gap are untested, and on ten faces of other crystals ionisation energies were on average 0.8 eV too low in r²SCAN and 0.4 eV off in HSE06, and up to 1.7 and 1.1 too low. No slab in those tests had a U."}, "notes": ["The slab was started in the crystal's magnetic order, and no other was tried at the face.", "The band edges are the crystal's own, and leave out the face's states in the gap.", "The moments are sizes, for each element's outermost atoms, however deep those lie. Each is within a sphere whose radius is about 0.4 of its atom's shortest bond, so a change in that bond at the face changes the value by that alone.", "The cut breaks 3.8 Ba–F (2.55 Å), 3.8 Ca–F (2.40 Å) and 3.8 Co–F (2.26 Å) bonds per nm², for the two new faces together.", "In the slab's middle, the orbitals that have a U started from the crystal's own filling. Near its faces they went on from a thinner slab's, which had started from that too. The free atoms were slightly shaken. The outer ions' other fillings weren't searched, and one may lie lower.", "The slab is bare and stoichiometric. A learned potential (PET-OMat) chose its cut and starting positions, from which r²SCAN+U relaxed it, with its middle held. A reconstruction may have been missed.", "The remaining notes are on the crystal's structure and ground state.", "In our tests on five chlorides and bromides, the gap in r²SCAN with a U was up to 1.5 eV too narrow. We have tested no fluoride, whose gap may be several eV too narrow.", "r²SCAN+U can choose the wrong magnetic order, or give one to a crystal that really has none."], "caution": "Some of these results are doubtful; see the notes after them.", "values": {"surface_energy_J_per_m2": null, "ionisation_energy_eV": 6.71, "electron_affinity_eV": 2.34, "ionisation_energy_hse06_eV": 7.21, "electron_affinity_hse06_eV": 1.78, "gap_at_face_eV": 4.15, "filled_surface_states_above_valence_top_eV": 0.22, "tensile_surface_stress_averaged_over_directions_N_per_m": 1.1, "outer_atoms_move_out_from_slab_middle_A": {"F": {"least": -0.22, "greatest": 0.29}}, "moment_within_spheres_of_topmost_atoms_μB": {"Co": 2.56}, "their_moment_within_spheres_in_the_crystal_μB": {"Co": 2.6}}, "structure": {"cell": {"a": 4.018, "b": 5.278, "c": 8.448, "alpha": 84.27, "beta": 89.78, "gamma": 82.49}, "sites": [["Ba", "1a", 0, 0, 0], ["Ca", "1b", 0, 0, 0.5], ["Co", "2i", 0.4321, 0.4559, 0.6911], ["F", "2i", 0.0641, 0.701, 0.3106], ["F", "2i", 0.121, 0.7631, 0.7399], ["F", "2i", 0.4461, 0.2611, 0.4898], ["F", "2i", 0.447, 0.2822, 0.9082]], "relaxed_in": "r²SCAN+U (U = 2.3 eV on Co)", "starting_structure": "a calculated one from the Alexandria database", "slab": {"atoms": 72, "thickness_A": 20.3, "surface_cell": {"a": 6.2, "b": 8.45, "gamma": 85.3}}}, "ground_state": {"method": "r²SCAN+U", "program": "dft", "energy_above_hull_meV_per_atom": 82, "magnetic_order": "antiferromagnetic"}, "notes_on_the_results": {"notes": ["Relaxed in a learned potential, the crystal would itself distort in this face's cell. That may have lowered the surface energy by up to 0.03 J/m², so it isn't given as a value. The slab's free planes may have distorted too, so its other values are less sure.", "In HSE06 the crystal and the slab may have their open shells in different states, so its band edges are less sure."]}, "run_times": {"this_property": ["The learned potential PET-OMat, first guess at the structure, which DFT may not use (24 atoms): 13 s on 4 vCPUs (AMD EPYC).", "The learned potential PET-OMat, screening and relaxations of candidate slabs, 4 runs: from 94 s (at most 96 atoms, 1 face) to 11 min (at most 96 atoms, 12 faces) on 16 vCPUs, summing to 20 min.", "r²SCAN+U relaxation in a fixed cell, 10 runs (spin-polarised): from 50 s (24 atoms, 42 k-points, 5 steps) to 19 min (144 atoms, 4 k-points, cell with vacuum, 12 steps) on 16 vCPUs (Intel Xeon), summing to 67 min.", "r²SCAN+U single point, 11 runs (spin-polarised): from 16 s (24 atoms, 36 k-points) to 7.6 min (144 atoms, 6 k-points, cell with vacuum) on 16 vCPUs (Intel Xeon), summing to 26 min.", "r²SCAN+U single point with band energies, 5 runs (spin-polarised): from 10 s (24 atoms, 24 k-points, bands at 1 k-point) to 21 min (144 atoms, 6 k-points, bands at 17 k-points, cell with vacuum) on 16 vCPUs (Intel Xeon), summing to 43 min.", "HSE06 single point with band energies (24 atoms, 18 k-points, bands at 3 k-points, spin-polarised): 98 s on 16 vCPUs (Intel Xeon).", "HSE06 single point (48 atoms, 4 k-points, spin-polarised, cell with vacuum): 80 min on 16 vCPUs (Intel Xeon).", "Together these used 63 vCPU-hours.", "These runs were for 4 cuts of its faces together."]}}